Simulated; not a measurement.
{"series": "added HX (0.7 per nm², or 1/6 for each (1×1) cell of the unreconstructed face), on bare InP(110)", "what_changes": "the halogen X", "about": "These values are gathered from the members' own records, and the series may have further members that aren't given here. A pair of members is compared in the methods that have both. The methods disagree on it if two put it in opposite orders, each by more than any stated margin, and it's otherwise too close to tell if one is within that margin. Signs are counted likewise. A percentage is null where the mean size is within the margin. Agreement between methods doesn't show that they're right.", "quantities": [{"quantity": "the mean energy of HX(g) → HX(surface, split or whole), in eV", "methods_and_checks": ["r²SCAN+rVV10, on the lowest structures that a search on learned potentials and DFT's relaxations found. A mean or a change counts from the starting surface. RPBE, rev-vdW-DF2 and HSE06 are single points on the r²SCAN+rVV10 structures and lattice, and of those only rev-vdW-DF2 has dispersion. The cell keeps the untreated lattice, so a modified layer can be strained. Energies have no zero-point, thermal or spin–orbit terms, and none is a barrier. Against measurements, r²SCAN+rVV10 overbound atoms on metals by a mean 12% of their bonds (28% for halogens), where RPBE erred by 5%, and its shifts of levels were off by 38%. Both missed our marks. No binding energy was checked on a semiconductor."], "members": [{"member": "F", "note": "The added atoms lie on the surface, and break none of its back bonds. Still whole: 0 of the 1 HF.", "r²SCAN+rVV10": -0.96, "RPBE": -0.58, "rev-vdW-DF2": -0.81, "HSE06": -0.72}, {"member": "Cl", "note": "The added atoms lie on the surface, and break none of its back bonds. Still whole: 0 of the 1 HCl.", "r²SCAN+rVV10": -1.53, "RPBE": -1.0, "rev-vdW-DF2": -1.36, "HSE06": -1.3}, {"member": "Br", "note": "The added atoms lie on the surface, and break none of its back bonds. Still whole: 0 of the 1 HBr.", "r²SCAN+rVV10": -1.74, "RPBE": -1.16, "rev-vdW-DF2": -1.56, "HSE06": -1.5}], "agreement": {"margin": 0.03, "all methods": {"on_each_member's_sign": {"agree": 3, "disagree": 0}, "on_each_pair's_order": {"agree": 3, "disagree": 0}}, "RPBE against r²SCAN+rVV10": {"on_each_member's_sign": {"agree": 3, "disagree": 0}, "on_each_pair's_order": {"agree": 3, "disagree": 0}, "mean_difference": 0.497, "mean_absolute_difference_as_percent_of_the_mean_size": 35.2, "mean_absolute_difference_in_changes_between_members_as_percent_of_their_mean_size": 25.6}, "rev-vdW-DF2 against r²SCAN+rVV10": {"on_each_member's_sign": {"agree": 3, "disagree": 0}, "on_each_pair's_order": {"agree": 3, "disagree": 0}, "mean_difference": 0.167, "mean_absolute_difference_as_percent_of_the_mean_size": 11.8, "mean_absolute_difference_in_changes_between_members_as_percent_of_their_mean_size": 3.8}, "HSE06 against r²SCAN+rVV10": {"on_each_member's_sign": {"agree": 3, "disagree": 0}, "on_each_pair's_order": {"agree": 3, "disagree": 0}, "mean_difference": 0.237, "mean_absolute_difference_as_percent_of_the_mean_size": 16.8, "mean_absolute_difference_in_changes_between_members_as_percent_of_their_mean_size": 1.3}}}, {"quantity": "the rise of the vacuum level over the slab's inside, in eV", "methods_and_checks": ["r²SCAN+rVV10, on the lowest structures that a search on learned potentials and DFT's relaxations found. A mean or a change counts from the starting surface. RPBE, rev-vdW-DF2 and HSE06 are single points on the r²SCAN+rVV10 structures and lattice, and of those only rev-vdW-DF2 has dispersion. The cell keeps the untreated lattice, so a modified layer can be strained. Energies have no zero-point, thermal or spin–orbit terms, and none is a barrier. Against measurements, r²SCAN+rVV10 overbound atoms on metals by a mean 12% of their bonds (28% for halogens), where RPBE erred by 5%, and its shifts of levels were off by 38%. Both missed our marks. No binding energy was checked on a semiconductor."], "members": [{"member": "F", "r²SCAN+rVV10": 0.26, "RPBE": 0.26, "rev-vdW-DF2": 0.26, "HSE06": 0.28}, {"member": "Cl", "r²SCAN+rVV10": 0.29, "RPBE": 0.3, "rev-vdW-DF2": 0.29, "HSE06": 0.31}, {"member": "Br", "r²SCAN+rVV10": 0.29, "RPBE": 0.29, "rev-vdW-DF2": 0.28, "HSE06": 0.3}], "agreement": {"margin": 0.03, "all methods": {"on_each_member's_sign": {"agree": 3, "disagree": 0}, "on_each_pair's_order": {"agree": 0, "disagree": 0, "too_close_to_tell": 3}}, "RPBE against r²SCAN+rVV10": {"on_each_member's_sign": {"agree": 3, "disagree": 0}, "on_each_pair's_order": {"agree": 0, "disagree": 0, "too_close_to_tell": 3}, "mean_difference": 0.00333, "mean_absolute_difference_as_percent_of_the_mean_size": 1.2, "mean_absolute_difference_in_changes_between_members_as_percent_of_their_mean_size": null}, "rev-vdW-DF2 against r²SCAN+rVV10": {"on_each_member's_sign": {"agree": 3, "disagree": 0}, "on_each_pair's_order": {"agree": 0, "disagree": 0, "too_close_to_tell": 3}, "mean_difference": -0.00333, "mean_absolute_difference_as_percent_of_the_mean_size": 1.2, "mean_absolute_difference_in_changes_between_members_as_percent_of_their_mean_size": null}, "HSE06 against r²SCAN+rVV10": {"on_each_member's_sign": {"agree": 3, "disagree": 0}, "on_each_pair's_order": {"agree": 0, "disagree": 0, "too_close_to_tell": 3}, "mean_difference": 0.0167, "mean_absolute_difference_as_percent_of_the_mean_size": 6.0, "mean_absolute_difference_in_changes_between_members_as_percent_of_their_mean_size": null}}}, {"quantity": "the energy to take off InX(g), in eV", "methods_and_checks": ["r²SCAN+rVV10. Each value is one local removal from the lowest structure that a search found, with ligands from within 5 Å. What stays behind was only relaxed, so a value is an upper bound, and can jump by several eV between members with the atom that was within reach and how well its hole heals. All the methods share those structures, so their agreement doesn't make such a jump a trend in etching. None has been checked against a measurement. RPBE, rev-vdW-DF2 and HSE06 are single points on the r²SCAN+rVV10 structures and lattice, and of those only rev-vdW-DF2 has dispersion. The cell keeps the untreated lattice, so a modified layer can be strained. Energies have no zero-point, thermal or spin–orbit terms, and none is a barrier."], "members": [{"member": "F", "note": "Bonds cut: 3 In–P. It had 1 of its 1 ligand already.", "r²SCAN+rVV10": 2.82, "RPBE": 1.55, "rev-vdW-DF2": 2.04, "HSE06": 2.47}, {"member": "Cl", "note": "Bonds cut: 3 In–P. It had 1 of its 1 ligand already.", "r²SCAN+rVV10": 2.95, "RPBE": 1.57, "rev-vdW-DF2": 2.2, "HSE06": 2.53}, {"member": "Br", "note": "Bonds cut: 3 In–P. It had 1 of its 1 ligand already.", "r²SCAN+rVV10": 2.98, "RPBE": 1.56, "rev-vdW-DF2": 2.24, "HSE06": 2.54}], "agreement": {"margin": 0.03, "all methods": {"on_each_member's_sign": {"agree": 3, "disagree": 0}, "on_each_pair's_order": {"agree": 0, "disagree": 0, "too_close_to_tell": 3}}, "RPBE against r²SCAN+rVV10": {"on_each_member's_sign": {"agree": 3, "disagree": 0}, "on_each_pair's_order": {"agree": 0, "disagree": 0, "too_close_to_tell": 3}, "mean_difference": -1.36, "mean_absolute_difference_as_percent_of_the_mean_size": 46.5, "mean_absolute_difference_in_changes_between_members_as_percent_of_their_mean_size": 93.8}, "rev-vdW-DF2 against r²SCAN+rVV10": {"on_each_member's_sign": {"agree": 3, "disagree": 0}, "on_each_pair's_order": {"agree": 2, "disagree": 0, "too_close_to_tell": 1}, "mean_difference": -0.757, "mean_absolute_difference_as_percent_of_the_mean_size": 25.9, "mean_absolute_difference_in_changes_between_members_as_percent_of_their_mean_size": 25.0}, "HSE06 against r²SCAN+rVV10": {"on_each_member's_sign": {"agree": 3, "disagree": 0}, "on_each_pair's_order": {"agree": 2, "disagree": 0, "too_close_to_tell": 1}, "mean_difference": -0.403, "mean_absolute_difference_as_percent_of_the_mean_size": 13.8, "mean_absolute_difference_in_changes_between_members_as_percent_of_their_mean_size": 56.3}}}]}